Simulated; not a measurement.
{"formula": "Ba4PdAu", "space_group": "C2/c", "property": "Bader charges", "method": {"name": "r²SCAN+rVV10, with Bader's analysis of the density", "program": "our DFT code", "known_error": "In our tests on over 100 crystals, our DFT code's and VASP's mean charges of an element differed by 0.01 e in the median, and by about 0.3 e at most, in perchlorates, where our DFT code's match a calculation with all the electrons."}, "notes": ["Sites are numbered by element in the order of the structure's list, and are given only where an element's atoms differ by 0.05 e or more.", "A Bader charge is not an oxidation state: in a salt it's usually smaller, and in an alloy it also counts how the atoms share the space.", "Our own script averages the atoms' charges, and gives any maximum of the density on a bond between two like atoms of a non-metal or metalloid to those atoms.", "The values leave out spin–orbit coupling."], "caution": "Some of these results are doubtful; see the notes after them.", "values": {"mean_charges_e": null}, "structure": {"cell": {"a": 9.376, "b": 18.28, "c": 7.953, "beta": 125.87}, "sites": [["Ba", "8f", 0.2402, 0.1846, 0.2453], ["Ba", "8f", 0.2427, 0.0538, 0.7424], ["Pd", "4e", 0, 0.0691, 0.25], ["Au", "4e", 0, 0.5696, 0.25]], "relaxed_in": "r²SCAN+rVV10", "starting_structure": "a calculated one from the Alexandria database"}, "ground_state": {"method": "r²SCAN+rVV10", "program": "our DFT code", "energy_above_hull_meV_per_atom": 28, "magnetic_order": "ferromagnetic", "kind_of_order_is_decided_in_this_method": false}, "notes_on_the_results": {"notes": ["A run for this analysis departs from the ground state's: a moment differs by 0.34 μB. So one of the two isn't converged, or they are in different states. For that reason its figures, which follow, don't count as the crystal's values.", "Bader charges, in e, as each element's mean: Ba +0.80, Pd −1.65 and Au −1.53.", "Where an element's atoms differ, their charges by site are: Ba1 +0.58 and Ba2 +1.01.", "The atoms' regions have mean volumes, in Å³, of: Ba 46.3, Pd 43.6 and Au 47.2.", "The remaining notes are on the crystal's structure and ground state.", "The magnetic order is undecided, since no order with opposed spins was tried. DFT often gives a metal weak moments that the real one lacks, so this one's may not be real."]}, "run_times": {"this_property": ["Our DFT code, r²SCAN+rVV10 single point with Bader charges (12 atoms, 189 k-points, spin-polarised): 5.0 min on 16 vCPUs (AMD EPYC)."]}}